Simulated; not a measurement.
{"formula": "K2MnInCl6", "space_group": "P-1", "property": "Bader charges", "method": {"name": "r²SCAN+U+rVV10 (U = 1.7 eV on Mn), with Bader's analysis of the density", "program": "our DFT code", "known_error": "In our tests on over 100 crystals, our DFT code's and VASP's mean charges of an element differed by 0.01 e in the median, and by about 0.3 e at most, in perchlorates, where our DFT code's match a calculation with all the electrons."}, "notes": ["Sites are numbered by element in the order of the structure's list, and are given only where an element's atoms differ by 0.05 e or more.", "A Bader charge is not an oxidation state: in a salt it's usually smaller, and in an alloy it also counts how the atoms share the space.", "Our own script averages the atoms' charges, and gives any maximum of the density on a bond between two like atoms of a non-metal or metalloid to those atoms.", "The remaining notes are on the crystal's structure and ground state.", "In our tests on five chlorides and bromides, the gap in r²SCAN with a U was up to 1.5 eV too narrow.", "r²SCAN+U+rVV10 can choose the wrong magnetic order, or give one to a crystal that really has none."], "caution": "The crystal's structure or ground state is in some doubt; see the notes after the results.", "values": {"mean_charges_e": {"K": 0.88, "Mn": 1.44, "In": 1.27, "Cl": -0.74}, "charges_of_unlike_sites_e": {"In1": 1.74, "In2": 0.8, "Cl1": -0.78, "Cl2": -0.72, "Cl3": -0.72, "Cl4": -0.78, "Cl5": -0.7, "Cl6": -0.76}, "mean_basin_volumes_Å3": {"K": 22.0, "Mn": 11.9, "In": 21.8, "Cl": 31.8}}, "structure": {"cell": {"a": 6.83, "b": 7.071, "c": 13.01, "alpha": 75.59, "beta": 78.4, "gamma": 64.16}, "sites": [["K", "2i", 0.0901, 0.1451, 0.6321], ["K", "2i", 0.3648, 0.3616, 0.871], ["Mn", "2i", 0.2661, 0.2486, 0.2474], ["In", "1a", 0, 0, 0], ["In", "1h", 0.5, 0.5, 0.5], ["Cl", "2i", 0.0207, 0.6373, 0.6083], ["Cl", "2i", 0.0609, 0.2286, 0.1072], ["Cl", "2i", 0.1031, 0.6783, 0.1515], ["Cl", "2i", 0.3888, 0.8706, 0.3183], ["Cl", "2i", 0.3911, 0.8715, 0.9265], ["Cl", "2i", 0.4586, 0.7001, 0.6894]], "relaxed_in": "r²SCAN+U+rVV10 (U = 1.7 eV on Mn)", "starting_structure": "a calculated one from the Alexandria database"}, "ground_state": {"method": "r²SCAN+U+rVV10", "program": "our DFT code", "energy_above_hull_meV_per_atom": 66, "magnetic_order": "antiferromagnetic", "kind_of_order_is_decided_in_this_method": false}, "notes_on_the_results": {"notes": ["The remaining notes are on the crystal's structure and ground state.", "The crystal's relaxation began in space group R-3 with 10 atoms in the primitive cell, and didn't keep that symmetry.", "Against the structure on which the magnetic orders were first compared, the lowest one's relaxation strains the crystal by up to 6.6% and shifts atoms by up to 0.83 Å."]}, "run_times": {"this_property": ["Our DFT code, r²SCAN+U+rVV10 single point with Bader charges (40 atoms, 128 k-points, spin-polarised): 7.2 min on 32 vCPUs (Intel Xeon)."]}}